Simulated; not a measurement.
{"formula": "ZnRhF5", "space_group": "C2/c", "property": "point defect", "of": {"defect": "S on F's site", "site": ["F", "4e", 0, 0.1179, 0.25]}, "method": {"name": "r²SCAN supercell at one k-point, searched from several starting structures in PBEsol, relaxed in VASP, given its energies by single points in our DFT code, corrected for its size, and set against HSE06's band edges", "program": "VASP 6.6.1 for the supercells' structures, with our DFT code for their energies, our DFT code for the band edges and the permittivity, our DFT code for the search for higher spins, and pydefect 0.10.1 for the correction", "known_error": "Twenty-four acceptors' levels were 0.26 eV from measured ones on average, and mostly too deep; formation energies were 0.5 eV off for Schottky and Frenkel pairs, nearly all in halides, and a like calculation of neutral oxygen vacancies was 0.8 eV off. All those tests but the oxygen vacancies' had VASP's energies for the supercells, and not our DFT code's. For those energies the cells weren't relaxed again in our DFT code, which would usually change the energies only slightly."}, "notes": ["Charges from +1 to −1 were calculated, in a supercell of 70 atoms whose images lie 9.7 Å apart. There, at one mean-value k-point, away from Γ, VASP relaxed twelve defect structures with PBEsol, and then, with r²SCAN, the best at each charge that the defect held. A relaxation stops, often at its first step in the second functional, once it is predicted to gain under 4 meV more in the first or 8 meV in the second, and that gain is counted. One that runs out of steps may have up to 50 meV left. The size correction (after Kumagai and Oba) uses a static permittivity of 5.1 to 12.5 by axis. Of three sites it is on the one that is lowest at a charge of −1, by 1.28 and 1.74 eV in PBEsol. Its other charges were started only there, and on another site its levels may differ.", "Only the nearest neighbours are listed, so longer bonds may be left out. In such a compound of Rh, HSE06's gap may be too wide as well as too narrow, and the levels' depths err with it. The edges' error also passes into the formation energies of charged states, and of those with a shallow or localised carrier.", "The remaining notes are on the crystal's structure and ground state.", "In our tests on compounds of Rh, Ir, Pd, Pt or Au with oxygen or a halogen, the gap in r²SCAN was typically 30 to 50% narrower than HSE06's, which may itself be too wide."], "caution": "Some of these results are doubtful; see the notes after them.", "values": {"host_band_gap_eV": 3.23, "stable_charges": null, "transition_levels": [{"charges": "+1/0", "above_valence_band_eV": null, "below_conduction_band_eV": null}, {"charges": "0/-1", "above_valence_band_eV": null, "below_conduction_band_eV": null}], "formation_energy_with_fermi_level_at_valence_band_top_eV": {"+1": null, "0": null, "-1": 3.08}, "formation_energy_with_fermi_level_in_mid_gap_eV": null, "growth_for_these_energies": {"favours_the_defect": "most", "chemical_potentials_from_elements_at_0_K_eV": {"S": -0.66, "F": -2.12}, "in_equilibrium_with": ["the phases into which the crystal would decompose, in its place", "solid RhF₃ from the Materials Project", "solid SF₆ from the Materials Project", "solid RhSF (structure by analogy)"]}, "unpaired_electrons": {"+1": null, "0": 1, "-1": 0}}, "structure": {"cell": {"a": 8.333, "b": 6.293, "c": 7.351, "beta": 114.21}, "sites": [["Zn", "4e", 0, 0.4811, 0.25], ["Rh", "4a", 0, 0, 0], ["F", "4e", 0, 0.1179, 0.25], ["F", "8f", -0.035, 0.3059, 0.5337], ["F", "8f", 0.2482, 0.5662, 0.8546]], "relaxed_in": "r²SCAN", "starting_structure": "a calculated one from the Alexandria database"}, "ground_state": {"method": "r²SCAN", "program": "our DFT code", "energy_above_hull_meV_per_atom": 71, "magnetic_order": "none"}, "notes_on_the_results": {"notes": ["Aligned by the mean electrostatic potential, HSE06's valence-band top lies 1.28 eV below r²SCAN's, and its conduction-band bottom 0.65 eV above r²SCAN's, whose gap is 1.29 eV with the supercell's settings. Unless it is said below, a deep level stays put while those edges move, so its depth changes by that edge's shift.", "The formation energies and levels are from single points in our DFT code with r²SCAN, at the same k-point, on the structures that VASP relaxed: the perfect cell's and the defect's at charges of +1, 0 and −1, and also as the trapped hole distorts it. The elements' energies are our DFT code's too, as the chemical potentials are. The structures, the spins, the orbitals that decide which states count and the relaxation that follows a capture are VASP's. So are r²SCAN's own gap and band edges above.", "At a charge of −1, it has 2 Rh at 2.18 Å and 1 Zn at 2.31 Å, where F had 2 Rh at 1.98 Å and 1 Zn at 2.29 Å, and lies 0.7 Å off the site. At a charge of 0, with one unpaired electron and 90% of the atoms' spin on one S and two Rh, it has 2 Rh at 2.12 Å and 1 Zn at 2.38 Å, where F had 2 Rh at 1.98 Å and 1 Zn at 2.29 Å, and lies 0.4 Å off the site. At a charge of +1, it has 2 Rh at 2.08 Å and 1 Zn at 2.42 Å, where F had 2 Rh at 1.98 Å and 1 Zn at 2.29 Å.", "These energies put the crystal 71 meV per atom above its competing phases of other formulas, so it is taken as level with them, which narrows the chemical potentials' range or fixes them.", "Where a closed shell's last filled and first empty orbitals lay close in energy and were at least partly localised, our DFT code relaxed it in r²SCAN both without spin and as a triplet. For the charge of +1, where they lay 0.23 eV apart, the triplet puts a hole into the valence band, and so isn't counted as a state of the defect; its total energy is 0.14 eV higher than the closed shell's. With the true, wider gap the defect might hold such a triplet, so the spin at +1 is unsure in r²SCAN. No state with opposed spins and no net moment was sought.", "The following capture's numbers are only for information, and aren't settled, since the energy of one of its two charges isn't. At a charge of −1 the defect can capture a hole from the valence-band top, which frees 2.19 eV. The energy that the atoms then give to phonons is uncertain, since before they move the captured carrier may lie partly in a band, so it isn't given, and nor is what follows from it. Any error in HSE06's gap passes into these energies. The hole is taken from its band's edge, though by this method it first traps itself in this crystal, by 0.76 eV, which would lower the zero-phonon line by as much.", "Not every starting structure settled in the search for a distortion that traps a hole at a charge of −1, so a lower state at a charge of 0 may have been missed.", "This method gives each carrier all of its band edge's move from r²SCAN to HSE06, or none of it, though a carrier may really take a part. Carriers that several atoms near the defect share are given none, which may leave the calculated state too low at a charge of +1 and 0. So the energy at a charge of +1 or 0 turns on that, and isn't settled. That leaves the list of stable charges, the formation energy in mid-gap and the levels (+1/0) and (0/−1) unsettled.", "These numbers aren't settled, and are only for information. Counted from the valence-band top, the runs put the level (+1/0) at 1.15 eV and the level (0/−1) at 2.19 eV. In mid-gap the formation energy came out at 0.89 eV.", "F₂ is taken as no richer than at 1000 K and 1 bar, and all else is at 0 K. With the Fermi level less than 0.15 eV below the conduction-band bottom its energy is below zero, so it would form until it had pushed the Fermi level back. No growth is in equilibrium with so unstable a crystal. Its own atoms' chemical potentials are on average 0.07 eV higher than those that are used, and one element's may be many times that, which would shift the formation energies, but not the levels.", "With two or more holes, this defect may have a lower structure than the search found, since the atoms around it can then bond or move in more ways than were tried. So the values that this is likeliest to change aren't given, and the others are for the structures that were found.", "The remaining notes are on the crystal's structure and ground state.", "The crystal's relaxation moved far from the starting structure."]}, "run_times": {"this_property": ["Our DFT code, r²SCAN single point (14 atoms, 63 k-points): 5 s on 4 vCPUs (AMD EPYC).", "Our DFT code, HSE06 single point with band energies (14 atoms, 98 k-points, bands at 2 k-points): 72 s on 16 vCPUs (Intel Xeon).", "Our DFT code, r²SCAN single point with band energies (14 atoms, 128 k-points, bands at 4 k-points): 7 s on 4 vCPUs (AMD EPYC).", "Our DFT code, r²SCAN DFPT Γ-point phonons, permittivity and Born charges with their ground state (14 atoms, 147 k-points, further k-points of its own for the field's response): 86 s on 16 vCPUs (Intel Xeon).", "pydefect, finite-size charge corrections, 22 runs: 2 to 6 s each on 4 vCPUs, summing to 63 s.", "Our DFT code, r²SCAN relaxation of a supercell's atoms, to compare its spins, 2 runs (70 atoms, 1 k-point): 1.8 min (3 steps) and 21 min (spin-polarised, 9 steps) on 4 vCPUs (Intel Xeon).", "Our DFT code, r²SCAN single point, 5 runs (70 atoms, 1 k-point): from 18 s to 57 s (spin-polarised) on 4 vCPUs (Intel Xeon), summing to 3.3 min.", "Our DFT code, r²SCAN single point with band energies (14 atoms, 128 k-points, bands at 15 k-points): 14 s on 4 vCPUs (Intel Xeon).", "Its runs, timed or not, include those on the perfect crystal, and any on an element, but not those behind its hull of competing phases."]}}